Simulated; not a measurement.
{"formula": "Ba3MgGe2", "space_group": "Ibam", "property": "band gap under pressure", "method": {"name": "r²SCAN, from cells of slightly less and more volume with the shape and atoms relaxed, at 0 K", "program": "dft", "known_error": "In our tests of r²SCAN on nine mostly stiff crystals without moments, the gap's dE/d ln V was on average 1.0 eV from the measured one and its dE/dP 7 meV per GPa, though a soft crystal's error per GPa can be many times that."}, "caution": "The crystal's structure or ground state is in some doubt; see the notes after the results.", "values": {"gap_slope_with_pressure_meV_per_GPa": -62.4, "gap_slope_with_log_volume_eV": 1.58, "least_direct_gap_slope_with_log_volume_eV": 1.58, "hydrostatic_bulk_modulus_GPa": 25.4}, "structure": {"cell": {"a": 7.838, "b": 15.394, "c": 7.002}, "sites": [["Ba", "4a", 0, 0, 0.25], ["Ba", "8j", 0.1869, 0.3193, 0], ["Mg", "4b", 0.5, 0, 0.25], ["Ge", "8j", 0.2081, 0.6077, 0]], "relaxed_in": "r²SCAN", "starting_structure": "a calculated one from the Alexandria database"}, "ground_state": {"method": "r²SCAN", "program": "dft", "energy_above_hull_meV_per_atom": 74, "band_gap_eV": 0.27, "magnetic_order": "none"}, "notes_on_the_results": {"notes": ["With 1% less and more volume (steps of 0.01 in ln V), and the shape and atoms relaxed, the pressure changes by +0.26 and −0.24 GPa, which is a bulk modulus of 25.4 GPa. Each 1% of volume changes a by 0.46%, b by 0.14% and c by 0.39%.", "The r²SCAN gap changes by −16 meV when squeezed and by +15 meV when stretched, so dE/d ln V is 1.58 eV and dE/dP is −62.4 meV per GPa.", "The gap stays direct, so the least direct gap has nearly the same slope.", "The remaining notes are on the crystal's structure and ground state.", "In r²SCAN, a gap as narrow as this crystal's is often half the real one, or less."]}, "run_times": {"this_property": ["r²SCAN relaxation in a fixed cell, 8 runs (12 atoms, 96 k-points): from 6 s (1 step) to 13 s (4 steps) on 16 vCPUs (AMD EPYC), summing to 75 s.", "r²SCAN single point with band energies, 3 runs (12 atoms, 48 k-points): from 9 s (bands at 54 k-points) to 13 s (bands at 76 k-points) on 16 vCPUs (AMD EPYC), summing to 32 s.", "Together these used 29 vCPU-minutes."]}}